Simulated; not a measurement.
{"formula": "TaNb2VSe8", "space_group": "R3m", "property": "magnetic moments under pressure", "method": {"name": "r²SCAN+rVV10, from cells of slightly less and more volume with the shape and atoms relaxed, at 0 K", "program": "dft", "known_error": "In our tests of r²SCAN on three strongly magnetic metals, the net moment's fall with pressure was within 12% of the measured one in two of them, but three times too small in YFe₂, and in 29 crystals whose d ln m/d ln V was 1 or more, another meta-GGA found no magnetic order in half, and typically differed by a factor of two in the rest."}, "notes": ["Its molecules, chains or layers are only weakly bound to one another, so the modulus, and any slope per GPa, is rough.", "The values leave out spin–orbit coupling.", "The remaining notes are on the crystal's structure and ground state.", "Without a U, r²SCAN+rVV10 can turn an insulating sulfide or selenide with moments into a metal, as r²SCAN did GaV₄S₈ in our tests, though most such metals had no gap in HSE06 either.", "r²SCAN+rVV10 can give a metal moments that are too large, or that the real one lacks, and can choose the wrong order."], "caution": "The crystal's structure or ground state is in some doubt; see the notes after the results.", "values": {"log_moment_slope_with_log_volume": 0.71, "hydrostatic_bulk_modulus_GPa": 35.3}, "structure": {"cell": {"a": 3.441, "c": 77.075}, "sites": [["Ta", "3a", 0, 0, 0], ["Nb", "3a", 0, 0, 0.249], ["Nb", "3a", 0, 0, 0.4982], ["V", "3a", 0, 0, 0.7493], ["Se", "3a", 0, 0, 0.0625], ["Se", "3a", 0, 0, 0.1029], ["Se", "3a", 0, 0, 0.3117], ["Se", "3a", 0, 0, 0.355], ["Se", "3a", 0, 0, 0.5606], ["Se", "3a", 0, 0, 0.6042], ["Se", "3a", 0, 0, 0.8098], ["Se", "3a", 0, 0, 0.8533]], "relaxed_in": "r²SCAN+rVV10", "starting_structure": "a calculated one, made by putting other elements into a structure from the Materials Project or the Crystallography Open Database and relaxing it with the learned potential PET-OMat"}, "ground_state": {"method": "r²SCAN+rVV10", "program": "dft", "energy_above_hull_meV_per_atom": 19, "magnetic_order": "ferromagnetic", "kind_of_order_is_decided_in_this_method": false}, "notes_on_the_results": {"notes": ["With 2% less and more volume (steps of 0.02 in ln V), and the shape and atoms relaxed, in the same magnetic order, the pressure changes by +0.78 and −0.63 GPa, which is a bulk modulus of 35.3 GPa. Each 1% of volume changes a by 0.13% and c by 0.74%.", "The integral of the spin density's size, which is 0.37 μB per atom, changes by −1.43% when squeezed and by +1.40% when stretched, so d ln m/d ln V is 0.71. The net moment changes by −0.039 and +0.038 μB per formula unit.", "The remaining notes are on the crystal's structure and ground state.", "The crystal's relaxation moved far from the starting structure.", "The magnetic order is undecided, since the lowest states are too close to rank with confidence."]}, "run_times": {"this_property": ["r²SCAN+rVV10 relaxation in a fixed cell, 5 runs (12 atoms, 392 k-points, spin-polarised): from 34 s (1 step) to 80 s (4 steps) on 16 vCPUs (AMD EPYC), summing to 4.8 min."]}}